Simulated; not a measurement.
{"reaction": "[Fe(C₆H₆O₇)(H₂O)₃] ⇌ [Fe(C₆H₅O₇)(H₂O)₃]⁻ + H⁺", "what": "Loss of a proton from Fe(II) with 1 × citrate, at a net charge of 0", "ligand": {"name": "citrate", "as_a_neutral_molecule": "C₆H₈O₇", "SMILES_without_its_movable_protons,_and_with_its_donors_numbered": "[O-:1]C(CC([O-:4])=[O:5])(CC([O-:6])=[O:7])C([O-:2])=[O:3]"}, "about": "An equilibrium in water at 25 °C and infinite dilution, of the sort that decides what wet etches, cleans and polishes dissolve and keep in solution. A complex here has one central atom, and is given in its lowest form found, with whatever number of bound waters that has. Ions and ligands are crossed to fill series, so many of these species would really precipitate, polymerise or react further, or form too slowly to be seen, and none of that is considered.", "series": ["Loss of a proton from M(II) with 1 × citrate, at a net charge of 0", "Loss of a proton from Fe(II) with 1 × L, at a net charge of 0", "Loss of a proton from Fe(II) with n × citrate, at a net charge of +3 − 3n", "Loss of a proton from Fe(II) with 1 × citrate, at a net charge of q"], "method": {"solvent": "There are two models of the water, both inside a continuum. The fuller one gives each solute 12 explicit outer waters, beyond any that are bound to its centre. The other has no outer waters. The continuum has no hydrogen bonds, and hydrates small or highly charged ions too weakly, so without outer waters a reaction that neutralises charge is often too favourable by many powers of ten.", "structures": "The learned potential OrbMol-v2, with a cheap continuum and corrections from DFT, searched the number of bound waters, the donors, the protons' places, the shape and the conformation. The lowest forms were then relaxed in B3LYP-D4 by PySCF, in C-PCM water with SMD's radii, with def2-SVP on H to F, def2-TZVP on heavier atoms (less the main groups' f functions), and diffuse functions on N, chalcogens and halogens. They were ranked by their free energy in ωB97M-V, the main method, less 8 kJ/mol for each bound water, which is our estimate of its gain from outer waters. The lowest was given outer waters, as were any close second and any likely form with one or two more bound waters, which may last only among outer ones. The lowest of those was then taken, by that method and the potential's vibrations, or by DFT's own where those were in doubt. It's used in every method. The model with no outer waters uses the form from which that cluster was begun, which needn't be its own lowest. Except under its clusters, a species is described below as it is with no outer waters.", "outer_waters": "The learned potential searched about 250 arrangements of the outer waters on that form, and B3LYP-D4 relaxed the whole of the likeliest cluster in which the solute keeps its protons and ligands. Its vibrations are from one-sided differences of DFT's forces, less the potential's estimate of their anharmonic error. A solute X has the chemical potential of X(H₂O)₁₂, less that of (H₂O)₁₂ at a twelfth of the liquid's concentration. One minimum so stands for the liquid's many arrangements. Bound waters may come off as it relaxes, which leaves more than 12 outer ones, and those further ones are subtracted at water's own chemical potential. The solute's conformation isn't searched again among the waters, so it may keep an inner hydrogen bond that they would really open. A free ligand, or an ion with only water's ligands, usually has the mean of two or three independent searches. Any CCSD(T) value with outer waters is ωB97M-V's, plus what CCSD(T) changes in the reaction without them, in which each proton is for this counted as H₃O⁺ less H₂O. There is none if a species has another form among the waters.", "free_energies": "All methods share the terms for nuclear motion: a rigid rotor with B3LYP-D4's unscaled harmonic vibrations, from differences of its forces, with Grimme's free-rotor entropy for modes under about 100 cm⁻¹. Small imaginary wavenumbers, which waters' nearly free turns often give, count as real. The terms include the spin's multiplicity and the symmetry number, which for a complex and its clusters is that of its donors on the nearest ideal polyhedron, halved if it's chiral and its ligand isn't. A linear complex has the whole molecule's, if that is larger. Other forms, conformers and orbital degeneracy aren't counted. Solutes are at 1 mol/L, and water is the pure liquid.", "stand_ins": "So it searched again, with a closed-shell element standing in for the centre, for the forms and outer waters of [Fe(C₆H₅O₇)(H₂O)₃]⁻. DFT relaxed both results with the real element, and the second was taken if it was clearly lower or a new form.", "energies": "Final energies are single points by PySCF, in the def2-TZVPD basis with density fitting, in SMD's continuum of water at 25 °C, with SMD18's radii for Br and I and at least 2 Å for each metal. Elements past Kr have def2's scalar-relativistic core potentials, and there is no other relativity, no spin–orbit coupling and no counterpoise correction. The second continuum is C-PCM, with 1.2 times the van der Waals radii (1.32 Å for H, and at least 2.4 Å for metals) and no surface tensions. The values in a vacuum are on the same structures. There most ions with two or more negative charges don't bind their last electrons, which only the basis holds in. Open shells are unrestricted. Several fillings of the centre's open shell were tried where its levels lie close.", "water": "With outer waters, a water molecule's chemical potential is the step from (H₂O)₁₂ to (H₂O)₁₃, by the means of about 16 searches of each. Without them, it's that of one molecule in the continuum, at 55.34 mol/L.", "protons": "With outer waters, the proton's chemical potential is calculated, as the step from (H₂O)₁₂ to H⁺(H₂O)₁₂. Without them it isn't calculated: its hydration free energy is −1112.5 kJ/mol, which Tissandier and colleagues derived from measurements (as given by Kelly, Cramer and Truhlar, J. Phys. Chem. B 111, 408).", "properties": "Charges, spins and Wiberg's bond orders are of ωB97M-V's orbitals in SMD, in intrinsic atomic orbitals that are built on the free atoms' Hartree–Fock orbitals. The frontier levels are that calculation's too, where the lowest empty one is often a diffuse state, and the dipole is about the centre of mass.", "tests": "Of 464 species that were searched again with twice the starts, 13 came out over 14 kJ/mol lower with outer waters, which is 2.5 powers of ten in a constant, and 13 as much higher. The largest fall was 25 kJ/mol. Of 925 searches of outer waters on ions that had several, 1 ended over 25 kJ/mol above their middle one, or the lower of two. Such a stray is left out, but wouldn't be noticed in a complex with a ligand, which nearly always has only one. In 189 reactions with no outer waters, ωB97M-V/def2-QZVPPD was 2.9 kJ/mol from the main method on average (4.2% of their free energies' mean size). In 189 reactions with no outer waters, ωB97M-V by Psi4 was 0.9 kJ/mol from the main method on average (1.3% of their free energies' mean size).", "runs": "The runs below include those on rival forms, whose warnings needn't apply to the forms that are used."}, "results": [{"model": "with 12 outer waters", "equation": "[Fe(C₆H₆O₇)(H₂O)₃] ⇌ [Fe(C₆H₅O₇)(H₂O)₃]⁻ + H⁺", "known_error": "Against 183 pKa values of complexes and oxoacids that were measured, or follow from measured constants, ωB97M-V's values with 12 outer waters were 1.6 powers of ten off on average (26% of their mean size), with a mean error of −0.3. The other methods' average misses were: PBE0-D3(BJ) 2.2, r²SCAN-D4 2.6, CCSD(T) 2.1 (on 81). Between like-charged cases that differ only in the ion or the ligand, the 1548 changes were off by 55% of their measured mean size, and 90% of the 1221 of a power of ten or more had the right sign. Within one oxidation state, the 563 changes were off by 80% of their measured mean size, and 85% of the 362 of a power of ten or more had the right sign. The check of ωB97M-V, whose marks were 2 powers of ten, 50% and 85%, was missed. For the 50 with this case's charges, the mean error was −1.0, with a standard deviation of 2.2. For the 13 with this ligand, the mean error was −0.9, with a standard deviation of 1.4. Too few have this ion to give an error for those.", "scatter": "Independent searches of one solute's outer waters scatter by about 6 kJ/mol, which here is a standard deviation of about 1.4 in the value.", "pKa": {"ωB97M-V": 2.2, "PBE0-D3(BJ)": 1.2, "r²SCAN-D4": 1.0}, "agreement": "The 3 methods agree in sign, and span 1.2, or 55% of ωB97M-V's value. They share the structures and the model of the water, whose errors aren't in that spread."}, {"model": "with no outer waters", "equation": "[Fe(C₆H₆O₇)(H₂O)₃] ⇌ [Fe(C₆H₅O₇)(H₂O)₃]⁻ + H⁺", "known_error": "Against 184 pKa values of complexes and oxoacids that were measured, or follow from measured constants, ωB97M-V's values with no outer waters were 3.7 powers of ten off on average (61% of their mean size), with a mean error of −1.6. The other methods' average misses were: PBE0-D3(BJ) 3.7, r²SCAN-D4 3.6, LC-ωPBE-D3(BJ) 3.8, CCSD(T) 4.3 (on 98). Between like-charged cases that differ only in the ion or the ligand, the 1583 changes were off by 91% of their measured mean size, and 87% of the 1256 of a power of ten or more had the right sign. Within one oxidation state, the 564 changes were off by 118% of their measured mean size, and 85% of the 363 of a power of ten or more had the right sign. The check of ωB97M-V, whose marks were 2 powers of ten, 50% and 85%, was missed. For the 51 with this case's charges, the mean error was −1.4, with a standard deviation of 3.9. For the 13 with this ligand, the mean error was −1.4, with a standard deviation of 2.1. Too few have this ion to give an error for those.", "pKa": {"ωB97M-V": 2.7, "PBE0-D3(BJ)": 5.6, "r²SCAN-D4": 4.3, "LC-ωPBE-D3(BJ)": 5.4}, "agreement": "The 4 methods agree in sign, and span 2.9, or 107% of ωB97M-V's value. They share the structures and the model of the water, whose errors aren't in that spread.", "in_another_continuum": {"ωB97M-V in C-PCM": 4.5}}], "free_energy's_parts_kJ_per_mol": {"ωB97M-V energy in a vacuum": 1331.6, "ωB97M-V SMD solvation": -153.0, "the protons' cited hydration": -1112.5, "B3LYP-D4 nuclear motion, with spin and symmetry": -50.7, "total with no outer waters": 15.4, "ωB97M-V change to the model with outer waters": -2.6, "total with 12 outer waters": 12.7}, "species": [{"species": "[Fe(C₆H₆O₇)(H₂O)₃]", "spin": "quintet", "spins_tried": ["quintet"], "ωB97M-V_⟨S²⟩": 6.006, "coordination_number": 6, "shape": "octahedral", "opposite_each_other": ["H₂O and alcohol OH of C₆H₆O₇", "H₂O and carboxyl O (like atom 2) of C₆H₆O₇", "H₂O and carboxyl O (like atom 4) of C₆H₆O₇"], "bonds_to_the_centre": [{"donor": "carboxyl O (like atom 4) of C₆H₆O₇", "B3LYP-D4_lengths_Å": [2.023], "ωB97M-V_bond_orders": [0.24]}, {"donor": "carboxyl O (like atom 2) of C₆H₆O₇", "B3LYP-D4_lengths_Å": [2.136], "ωB97M-V_bond_orders": [0.17]}, {"donor": "alcohol OH of C₆H₆O₇", "B3LYP-D4_lengths_Å": [2.224], "ωB97M-V_bond_orders": [0.12]}, {"donor": "H₂O", "B3LYP-D4_lengths_Å": [2.156, 2.167, 2.168], "ωB97M-V_bond_orders": [0.15, 0.15, 0.15]}], "ωB97M-V_charges_e": {"Fe": 1.42, "C₆H₆O₇": -1.68, "H₂O, on average": 0.09}, "ωB97M-V_spin_on_the_centre": 3.78, "the_ligands'_movable_protons_are_on": {"alcohol O, bound to the centre": 1, "carboxyl O (like atom 4)": 1}, "most_positive_proton": {"on": "O", "ωB97M-V_charge_e": 0.435, "B3LYP-D4_bond_length_Å": 0.971}, "ωB97M-V_levels_eV": {"highest filled": -8.492, "lowest empty": 0.509}, "ωB97M-V_dipole_D": 30.6, "ωB97M-V_SMD_solvation_energy_kJ_per_mol": -321.5, "B3LYP-D4_zero_point_energy_kJ_per_mol": 531.1, "symmetry_number": 0.5, "searched": {"relaxations by the learned potential": 308, "constitutions ranked by DFT": 32, "forms that DFT began to relax": 9}, "other_forms": [{"form": "[Fe(C₆H₆O₇)(H₂O)₄]", "spin": "quintet", "shape": "octahedral", "donors": {"alcohol OH of C₆H₆O₇": 1, "carboxyl O (like atom 2) of C₆H₆O₇": 1, "H₂O": 4}, "the_ligands'_movable_protons_are_on": {"alcohol O, bound to the centre": 1, "carboxyl O (like atom 4)": 1}, "free_energy_above_it_with_no_outer_waters_kJ_per_mol": {"ωB97M-V": 13.8, "PBE0-D3(BJ)": 16.2, "r²SCAN-D4": 14.6, "LC-ωPBE-D3(BJ)": 18.8}}, {"form": "[Fe(C₆H₆O₇)(H₂O)₂]", "spin": "quintet", "shape": "trigonal bipyramidal", "donors": {"alcohol OH of C₆H₆O₇": 1, "carboxyl O (like atom 4) of C₆H₆O₇": 1, "carboxyl O (like atom 2) of C₆H₆O₇": 1, "H₂O": 2}, "the_ligands'_movable_protons_are_on": {"alcohol O, bound to the centre": 1, "carboxyl O (like atom 4)": 1}, "free_energy_above_it_with_no_outer_waters_kJ_per_mol": {"ωB97M-V": 16.7, "PBE0-D3(BJ)": 16.0, "r²SCAN-D4": 19.2, "LC-ωPBE-D3(BJ)": 12.0}}], "B3LYP-D4_harmonic_wavenumbers_cm⁻¹": "38 50 56 64 74 86 96 102 108 117 122 136 145 157 166 184 191 236 252 258 277 294 306 316 327 337 348 363 366 412 434 493 503 528 535 538 544 572 634 682 714 747 820 855 891 926 938 968 1061 1074 1098 1115 1222 1271 1303 1324 1348 1371 1379 1417 1417 1447 1514 1572 1579 1581 1597 1611 1737 2576 3054 3060 3129 3143 3737 3750 3757 3758 3827 3832 3834", "B3LYP-D4_atoms_Å": "Fe 0.000 0.000 0.000; O 0.558 1.615 -1.424; C 0.901 2.763 -0.626; C 2.340 2.553 -0.130; C 2.695 1.284 0.653; O 1.870 0.304 0.709; O 3.817 1.253 1.191; C 0.818 3.997 -1.554; C 1.465 5.302 -1.109; O 1.175 5.759 0.091; O 2.198 5.935 -1.858; C -0.089 2.851 0.576; O -0.696 1.800 0.917; O -0.215 3.956 1.163; H 3.002 2.565 -1.012; H 2.637 3.408 0.494; H 1.292 3.718 -2.504; H -0.244 4.217 -1.760; O 0.574 -1.738 -1.160; O -1.917 -0.076 -1.009; O -0.596 -1.360 1.563; H -1.002 -2.208 1.320; H 0.114 -2.577 -0.997; H -2.635 0.417 -0.580; H 0.612 -1.644 -2.125; H -2.280 -0.957 -1.196; H -0.218 1.816 -1.973; H 0.578 5.084 0.593; H -1.141 -1.006 2.284", "forms_compared_with_outer_waters": {"about": "Each is from its own search, and as DFT left it. Their free energies are by ωB97M-V and the learned potential's vibrations, and are unsure by about 10 kJ/mol. ", "forms": [{"form": "[Fe(C₆H₆O₇)(H₂O)₃]", "spin": "quintet", "shape": "octahedral", "donors": {"alcohol OH of C₆H₆O₇": 1, "carboxyl O (like atom 4) of C₆H₆O₇": 1, "carboxyl O (like atom 2) of C₆H₆O₇": 1, "H₂O": 3}, "the_ligands'_movable_protons_are_on": {"alcohol O, bound to the centre": 1, "carboxyl O (like atom 4)": 1}, "free_energy_kJ_per_mol": 0}, {"form": "[Fe(C₆H₆O₇)(H₂O)₄]", "spin": "quintet", "shape": "octahedral", "donors": {"alcohol OH of C₆H₆O₇": 1, "carboxyl O (like atom 2) of C₆H₆O₇": 1, "H₂O": 4}, "the_ligands'_movable_protons_are_on": {"alcohol O, bound to the centre": 1, "carboxyl O (like atom 4)": 1}, "free_energy_kJ_per_mol": 2}]}, "its_clusters_with_outer_waters": [{"hydrogen_bonds_given_to_the_outer_waters": 7, "hydrogen_bonds_taken_from_them": 7, "ωB97M-V_charge_on_them_e": 0.11, "B3LYP-D4_bonds_to_the_centre_Å": {"carboxyl O (like atom 4) of C₆H₆O₇": [2.07], "carboxyl O (like atom 2) of C₆H₆O₇": [2.173], "alcohol OH of C₆H₆O₇": [2.272], "H₂O": [2.089, 2.116, 2.241]}, "ωB97M-V_chemical_potential_less_that_with_no_outer_waters_kJ_per_mol": -28.6}], "the_first_cluster's_B3LYP-D4_atoms_Å": "Fe 0.000 0.000 0.000; O 0.276 1.566 -1.623; C 0.710 2.783 -1.003; C 2.208 2.657 -0.670; C 2.646 1.588 0.325; O 1.948 0.527 0.460; O 3.707 1.777 0.958; C 0.488 3.924 -2.025; C 1.154 5.265 -1.773; O 0.958 5.845 -0.610; O 1.820 5.826 -2.638; C -0.112 2.971 0.304; O -0.547 1.918 0.863; O -0.278 4.122 0.766; H 2.737 2.444 -1.615; H 2.584 3.620 -0.303; H 0.847 3.560 -2.995; H -0.592 4.117 -2.118; O 0.917 -1.743 -1.069; O -1.776 -0.618 -0.912; O -0.294 -1.131 1.764; H -0.276 -2.118 1.695; H 1.674 -2.030 -0.504; H -2.630 -0.140 -0.765; H 1.311 -1.344 -1.884; H -1.930 -1.584 -0.946; H -0.635 1.709 -2.023; H 0.421 5.226 0.008; H -1.089 -0.916 2.311; O -1.025 0.689 5.289; H -0.360 1.095 4.670; H -0.518 0.072 5.839; O -2.152 2.051 -2.590; H -2.355 1.519 -3.375; H -2.806 1.763 -1.911; O -3.811 1.085 -0.577; H -4.757 0.898 -0.672; H -3.665 1.375 0.366; O -3.098 1.805 1.906; H -2.171 1.976 1.624; H -3.017 0.979 2.434; O 2.555 4.591 -5.035; H 2.252 5.011 -4.200; H 1.790 4.646 -5.627; O 0.660 1.831 3.507; H 0.265 1.787 2.616; H 1.533 1.376 3.440; O -2.444 -0.480 3.324; H -1.992 -0.126 4.137; H -3.028 -1.192 3.623; O 3.185 0.654 3.423; H 3.117 -0.309 3.329; H 3.480 0.970 2.535; O 2.956 -1.991 0.780; H 2.726 -1.035 0.856; H 2.617 -2.396 1.592; O 1.854 -0.191 -3.097; H 1.339 0.557 -2.719; H 1.503 -0.317 -3.991; O -0.315 -3.842 1.489; H -0.751 -3.854 0.605; H -0.946 -4.264 2.092; O -1.268 -3.342 -1.040; H -1.424 -3.964 -1.766; H -0.404 -2.902 -1.229"}, {"species": "[Fe(C₆H₅O₇)(H₂O)₃]⁻", "spin": "quintet", "spins_tried": ["quintet"], "ωB97M-V_⟨S²⟩": 6.006, "coordination_number": 6, "shape": "octahedral", "opposite_each_other": ["H₂O and alcohol OH of C₆H₅O₇", "H₂O and carboxyl O (like atom 2) of C₆H₅O₇", "H₂O and carboxyl O (like atom 4) of C₆H₅O₇"], "bonds_to_the_centre": [{"donor": "carboxyl O (like atom 4) of C₆H₅O₇", "B3LYP-D4_lengths_Å": [2.058], "ωB97M-V_bond_orders": [0.22]}, {"donor": "carboxyl O (like atom 2) of C₆H₅O₇", "B3LYP-D4_lengths_Å": [2.105], "ωB97M-V_bond_orders": [0.19]}, {"donor": "alcohol OH of C₆H₅O₇", "B3LYP-D4_lengths_Å": [2.151], "ωB97M-V_bond_orders": [0.15]}, {"donor": "H₂O", "B3LYP-D4_lengths_Å": [2.17, 2.184, 2.193], "ωB97M-V_bond_orders": [0.15, 0.14, 0.14]}], "ωB97M-V_charges_e": {"Fe": 1.41, "C₆H₅O₇": -2.66, "H₂O, on average": 0.08}, "ωB97M-V_spin_on_the_centre": 3.77, "the_ligands'_movable_protons_are_on": {"alcohol O, bound to the centre": 1}, "most_positive_proton": {"on": "O", "ωB97M-V_charge_e": 0.433, "B3LYP-D4_bond_length_Å": 0.971}, "ωB97M-V_levels_eV": {"highest filled": -8.228, "lowest empty": 0.619}, "ωB97M-V_dipole_D": 25.88, "ωB97M-V_SMD_solvation_energy_kJ_per_mol": -474.4, "B3LYP-D4_zero_point_energy_kJ_per_mol": 498.5, "symmetry_number": 0.5, "searched": {"relaxations by the learned potential": 1232, "constitutions ranked by DFT": 128, "forms that DFT began to relax": 30}, "other_forms": [{"form": "[Fe(C₆H₅O₇)(H₂O)₂]⁻", "spin": "quintet", "shape": "trigonal bipyramidal", "donors": {"alcohol OH of C₆H₅O₇": 1, "carboxyl O (like atom 4) of C₆H₅O₇": 1, "carboxyl O (like atom 2) of C₆H₅O₇": 1, "H₂O": 2}, "the_ligands'_movable_protons_are_on": {"alcohol O, bound to the centre": 1}, "free_energy_above_it_with_no_outer_waters_kJ_per_mol": {"ωB97M-V": 16.8, "PBE0-D3(BJ)": 10.4, "r²SCAN-D4": 14.8, "LC-ωPBE-D3(BJ)": 9.2}}, {"form": "[Fe(C₆H₅O₇)(H₂O)₄]⁻", "spin": "quintet", "shape": "octahedral", "donors": {"carboxyl O (like atom 4) of C₆H₅O₇": 2, "H₂O": 4}, "the_ligands'_movable_protons_are_on": {"alcohol O": 1}, "free_energy_above_it_with_no_outer_waters_kJ_per_mol": {"ωB97M-V": 39.3, "PBE0-D3(BJ)": 42.6, "r²SCAN-D4": 35.3, "LC-ωPBE-D3(BJ)": 49.5}}], "B3LYP-D4_harmonic_wavenumbers_cm⁻¹": "38 49 57 60 66 76 88 93 102 109 119 127 131 164 172 192 199 224 245 272 276 299 306 315 324 335 363 390 412 419 456 502 519 528 543 545 577 621 683 728 752 829 843 889 914 944 955 959 1071 1090 1170 1198 1276 1306 1317 1377 1394 1398 1416 1419 1459 1580 1581 1582 1588 1604 1625 2956 3052 3055 3122 3151 3748 3755 3757 3824 3829 3832", "B3LYP-D4_atoms_Å": "Fe 0.000 0.000 0.000; O -1.149 1.440 1.111; C -2.478 1.393 0.563; C -3.192 2.710 0.911; C -2.430 3.965 0.465; O -3.082 4.981 0.132; O -1.154 3.905 0.494; C -3.215 0.203 1.192; C -2.619 -1.201 1.043; O -1.409 -1.353 0.647; O -3.350 -2.162 1.357; C -2.402 1.209 -0.987; O -1.298 0.777 -1.464; O -3.414 1.462 -1.665; H -4.205 2.717 0.492; H -3.287 2.765 2.009; H -4.245 0.173 0.809; H -3.291 0.389 2.277; O 1.426 1.560 -0.586; O 1.410 -0.535 1.581; O 1.023 -1.395 -1.311; H 1.703 -1.460 1.612; H 2.196 1.628 0.001; H 1.772 -1.897 -0.953; H -0.861 2.395 0.947; H 1.031 2.447 -0.592; H 0.471 -2.046 -1.771; H 1.119 -0.329 2.483", "its_clusters_with_outer_waters": [{"hydrogen_bonds_given_to_the_outer_waters": 6, "hydrogen_bonds_taken_from_them": 9, "ωB97M-V_charge_on_them_e": -0.23, "B3LYP-D4_bonds_to_the_centre_Å": {"carboxyl O (like atom 4) of C₆H₅O₇": [2.106], "carboxyl O (like atom 2) of C₆H₅O₇": [2.133], "alcohol OH of C₆H₅O₇": [2.224], "H₂O": [2.11, 2.138, 2.174]}, "ωB97M-V_chemical_potential_less_that_with_no_outer_waters_kJ_per_mol": -38.3}], "the_first_cluster's_B3LYP-D4_atoms_Å": "Fe 0.000 0.000 0.000; O -1.143 1.336 1.362; C -2.502 1.354 0.890; C -3.183 2.648 1.374; C -2.445 3.928 0.979; O -3.086 4.950 0.682; O -1.157 3.867 1.010; C -3.218 0.136 1.483; C -2.555 -1.225 1.313; O -1.488 -1.351 0.631; O -3.111 -2.200 1.880; C -2.520 1.285 -0.668; O -1.423 0.990 -1.243; O -3.596 1.503 -1.256; H -4.219 2.684 1.018; H -3.207 2.623 2.476; H -4.234 0.065 1.065; H -3.341 0.293 2.566; O 1.427 1.484 -0.461; O 1.479 -0.933 1.292; O 0.505 -1.348 -1.581; H 1.875 -1.710 0.827; H 2.076 1.625 0.265; H 1.277 -1.940 -1.546; H -0.843 2.292 1.283; H 1.090 2.380 -0.736; H 0.340 -1.038 -2.496; H 1.121 -1.281 2.161; O 1.610 2.383 4.013; H 2.132 2.028 3.259; H 1.214 3.223 3.680; O -1.281 -3.779 3.141; H -1.682 -4.302 3.850; H -2.024 -3.288 2.709; O 0.407 3.858 -1.186; H -0.191 4.001 -0.411; H 1.029 4.600 -1.171; O 2.958 1.282 1.823; H 3.921 1.177 1.831; H 2.583 0.371 1.723; O 0.362 4.697 3.129; H 0.955 5.393 2.809; H -0.195 4.458 2.350; O 2.138 -3.123 -0.193; H 2.836 -3.775 -0.037; H 1.282 -3.557 0.064; O -3.630 0.549 -3.885; H -2.700 0.295 -4.033; H -3.625 0.912 -2.969; O -0.370 -3.903 0.452; H -0.516 -4.181 1.377; H -0.789 -3.009 0.435; O -5.357 -1.916 3.423; H -4.552 -2.012 2.857; H -5.674 -2.822 3.553; O -0.718 0.032 -3.664; H -0.215 0.691 -4.165; H -1.017 0.500 -2.843; O 0.540 -1.728 3.640; H -0.138 -2.434 3.536; H 0.051 -0.895 3.859; O -0.602 0.728 4.031; H 0.199 1.304 4.108; H -0.910 0.907 3.117"}], "run_times": ["a search by a learned potential (OrbMol-v2, with a cheap continuum), with single points and forces by B3LYP-D4 in C-PCM water in PySCF, 2 runs (34 to 35 atoms): 3,134 to 3,460 s each on 16 vCPUs (AMD EPYC).", "relaxation of the likeliest forms by B3LYP-D4 in C-PCM water, in PySCF, 5 runs (28 to 35 atoms): 2,278 to 4,473 s each on 16 vCPUs (AMD EPYC, Intel Xeon).", "a search by a learned potential (OrbMol-v2, with a cheap continuum), with single points by B3LYP-D4 in C-PCM water in PySCF (3 atoms): 18 s on 8 vCPUs (AMD EPYC).", "relaxation of the likeliest forms by B3LYP-D4 in C-PCM water, in PySCF (3 atoms): 17 s on 4 vCPUs (AMD EPYC).", "vibrations by B3LYP-D4 in C-PCM water, in PySCF (3 atoms): 5 s on 4 vCPUs (AMD EPYC).", "def2-TZVPD single points in PySCF, in four functionals in SMD water, and in ωB97M-V also in C-PCM and a vacuum (3 atoms): 11 s on 4 vCPUs (AMD EPYC).", "def2-TZVPD single points in PySCF, in four functionals in SMD water, and in ωB97M-V also in C-PCM and a vacuum, 9 runs (25 to 32 atoms): 1,316 to 2,521 s each on 8 vCPUs (AMD EPYC, Intel Xeon).", "def2-TZVPD single points in PySCF, in four functionals in SMD water, and in ωB97M-V also in C-PCM and a vacuum, 2 runs (34 to 35 atoms): 1,506 to 1,637 s each on 16 vCPUs (Intel Xeon).", "vibrations by B3LYP-D4 in C-PCM water, in PySCF, 5 runs (26 to 32 atoms): 1,255 to 2,105 s each on 32 vCPUs (AMD EPYC, Intel Xeon).", "a search of outer waters by a learned potential (OrbMol-v2, with a cheap continuum), 3 runs (64 to 68 atoms): 1,052 to 1,713 s each on 32 vCPUs (AMD EPYC).", "relaxation with outer waters by B3LYP-D4 in C-PCM water, in PySCF, 4 runs (64 to 68 atoms): 2,109 to 6,446 s each on 32 vCPUs (AMD EPYC, Intel Xeon).", "def2-TZVPD single points in PySCF, in three functionals in SMD water, 3 runs (64 to 68 atoms): 1,375 to 2,049 s each on 60 vCPUs (AMD EPYC, Intel Xeon).", "vibrations with outer waters by B3LYP-D4 in C-PCM water, in PySCF, 13 runs (64 to 65 atoms): 2,636 to 5,835 s each on 32 vCPUs (AMD EPYC, Intel Xeon).", "a search by a learned potential (OrbMol-v2, with a cheap continuum), with single points by B3LYP-D4 in C-PCM water in PySCF (34 atoms): 2,028 s on 16 vCPUs (AMD EPYC).", "a search by a learned potential (OrbMol-v2, with a cheap continuum and a closed-shell stand-in for the centre), with single points by B3LYP-D4 in C-PCM water in PySCF (31 atoms): 1,736 s on 16 vCPUs (Intel Xeon).", "a search by a learned potential (OrbMol-v2, with a cheap continuum and a closed-shell stand-in for the centre), with single points and forces by B3LYP-D4 in C-PCM water in PySCF (34 atoms): 2,406 s on 16 vCPUs (AMD EPYC).", "vibrations by B3LYP-D4 in C-PCM water, in PySCF (25 atoms): 1,393 s on 16 vCPUs (AMD EPYC).", "a search of outer waters by a learned potential (OrbMol-v2, with a cheap continuum), with a closed-shell stand-in for the centre (64 atoms): 2,283 s on 32 vCPUs (AMD EPYC)."]}